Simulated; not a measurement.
{"formula": "Mg3(BO3)2", "space_group": "Pnnm", "property": "the electronic and static permittivities, Born charges and optical vibrations at Γ", "method": {"name": "the dielectric response, starting from the crystal as relaxed in r²SCAN", "program": "our DFT code", "run_in": "r²SCAN", "as_run": ["Our DFT code calculated the response to a field and the vibrations at Γ by perturbation theory in r²SCAN, for the relaxed crystal."], "by_quantity": ["birefringence: r²SCAN, of the electrons alone, at long wavelengths; in size", "refractive index: r²SCAN, of the electrons alone, at long wavelengths"], "in_general": "Perturbation theory gives the electronic permittivity and, except in most magnets, the Born charges. Where it can't take the ground state's functional, another stands in. Harmonic vibrations give the ions' part. Against measurements, r²SCAN's electronic permittivity was typically 5% off (HSE06's 2%), at worst 31% high or 66% low, and the top frequency 3%. Across 120 crystals, r²SCAN's static permittivity was typically 4% off below 20, and 21% above. Our DFT code gives the electrons' response and force constants. A repeat uses VASP. Our own scripts take slopes where runs give only forces or Berry phases, impose symmetry and sum rules, find the modes, and apply Gonze and Lee's formulas."}, "notes": ["Our DFT code calculated the response to a field and the vibrations at Γ by perturbation theory in r²SCAN, for the relaxed crystal."], "structure": {"cell": {"a": 4.499, "b": 5.39, "c": 8.411}, "sites": [["Mg", "2a", 0, 0, 0], ["Mg", "4f", 0, 0.5, 0.1867], ["B", "4g", 0.4539, 0.2555, 0], ["O", "4g", 0.2508, 0.6793, 0], ["O", "8h", 0.2019, 0.7044, 0.3609]], "relaxed_in": "r²SCAN", "starting_structure": "a measured one from the Crystallography Open Database"}, "values": {"electronic_permittivity": 2.75, "static_permittivity": 7.1, "refractive_index": 1.658, "birefringence": 0.019, "lowest_optical_vibration_at_Γ_in_cm⁻¹": 155, "highest_vibration_at_Γ_without_the_longitudinal_shift_in_cm⁻¹": 1327, "highest_vibration_at_Γ_with_the_longitudinal_shift_in_cm⁻¹": 1421}, "notes_on_the_results": {"notes": ["Electronic permittivity ε∞, with the ions held: 2.79 along a, 2.73 along b and 2.73 along c, with a mean of 2.75. Well below the gap and above the vibrations, the mean gives a refractive index of 1.658, and the birefringence is 0.019.", "Born charges in e, as means over directions: Mg1 +2.00 (principal values +1.61, +2.12 and +2.26), Mg2 +2.12, B +2.10 (principal values +1.33, +2.32 and +2.65), O1 −1.79 (principal values −2.44, −1.64 and −1.28), O2 −1.72 (principal values −2.25, −1.50 and −1.40).", "Static permittivity, with the ions free and the cell held: 7.37 along a, 6.99 along b and 6.96 along c, with a mean of 7.10. Of the 4.35 that the ions add to the mean, 0.78 comes from the vibration at 368 cm⁻¹ (kinetic energy 56% Mg and 42% O), 0.74 from that at 341 cm⁻¹ (72% Mg and 22% O) and 0.49 from that at 429 cm⁻¹ (51% Mg and 47% O). The lowest vibration that adds 0.1 or more is at 155 cm⁻¹ (59% O, 28% Mg and 13% B), and adds 0.13. The polar vibrations' mean frequency, weighted by what each adds and taken over inverse squares, is 347 cm⁻¹.", "Optical vibrations at Γ, without the longitudinal shift, run from 155 to 1327 cm⁻¹, and number 63. The lowest one's kinetic energy is 59% O, 28% Mg and 13% B, and the highest one's 70% B and 29% O. With the field that a long polar wave brings, the highest frequency in any direction is 1421 cm⁻¹."]}, "run_times": {"this_calculation": ["Our DFT code, r²SCAN DFPT Γ-point phonons, permittivity and Born charges with their ground state (22 atoms, 48 k-points, further k-points of its own for the field's response): 25 s on 16 vCPUs (AMD EPYC)."]}}